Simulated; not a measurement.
{"formula": "BiICl2", "space_group": "C2/m", "property": "orbital make-up of the electronic states", "method": {"name": "r²SCAN+rVV10, with Löwdin's projections of the states", "program": "our DFT code", "known_error": "In our tests on 61 crystals, our DFT code and VASP agreed within 0.05 eV on a centre and 1 point on a share nine times in ten, but another choice of orbitals often changes a share by 10 to 60% of itself, and typically moves a centre by 0.1 eV, or by 0.3 for an early metal's d and 0.7 for a metal's p."}, "notes": ["Our DFT code projects the states on free atoms' orbitals, made orthogonal by Löwdin's method, and our own script averages over energy, so counts and shares are approximate.", "A shell's centre is the mean energy of the middle 80% of its filled states, over all its element's atoms, and its marks are the means around their 10% and 90% points. Its count includes its share of the bonds, so a formally empty shell has one too.", "Energies are from the valence-band top, and states are counted down to −17 eV. A shell may have gaps between its marks, so its centre is a mean and needn't be a level. Weight in a distant band can pull a mark far out, and the centre too.", "The shares of the highest filled and the lowest empty state are means over any states that are degenerate with them. Those within 0.3 eV can differ, since a flatter band nearby can outweigh that state.", "The rest of the states lies in shells that aren't named, such as most elements' outer s, or in no orbital, as between the atoms.", "These states are calculated without spin–orbit coupling, which would split Bi 6p and I 5p.", "The remaining notes are on the crystal's structure and ground state.", "Without spin–orbit coupling, the gap in r²SCAN+rVV10 of a compound of Pb, Bi or Po can be far wider than the real one, as it is in PbTe and Bi₂Te₃.", "With spin–orbit coupling a gap in r²SCAN+rVV10 is usually too narrow, so it needn't be nearer the real one than the gap without."], "structure": {"cell": {"a": 6.782, "b": 13.076, "c": 6.478, "beta": 101.18}, "sites": [["Bi", "4g", 0, 0.1644, 0], ["I", "4i", 0.229, 0, 0.2879], ["Cl", "8j", 0.2154, 0.3156, 0.2414]], "relaxed_in": "r²SCAN+rVV10", "starting_structure": "a calculated one, made by putting other elements into a structure from the Materials Project or the Crystallography Open Database and relaxing it with the learned potential PET-OMat"}, "values": {"filled_shells": {"Bi 6s": {"electrons_per_atom": 2.0, "centre_eV": -9.43, "lower_mark_eV": -13.1, "upper_mark_eV": -2.5}, "Bi 6p": {"electrons_per_atom": 2.0, "centre_eV": null, "lower_mark_eV": null, "upper_mark_eV": -1.9}, "I 5p": {"electrons_per_atom": 5.2, "centre_eV": -1.0, "lower_mark_eV": -3.0, "upper_mark_eV": -0.3}, "Cl 3p": {"electrons_per_atom": 5.4, "centre_eV": -2.21, "lower_mark_eV": -3.8, "upper_mark_eV": -0.9}}, "shares_within_0.3_eV_of_the_valence_band_top_percent": {"I 5p": 67, "Cl 3p": 24, "Bi 6s": 8, "Bi 6p": 1, "the rest": 1}, "shares_within_0.3_eV_of_the_conduction_band_bottom_percent": {"Bi 6p": 69, "Cl 3p": 11, "I 5p": 10, "the rest": 10}, "shares_of_the_highest_filled_state_percent": {"I 5p": 60, "Cl 3p": 28, "Bi 6s": 11, "the rest": 1}, "shares_of_the_lowest_empty_state_percent": {"Bi 6p": 70, "Cl 3p": 9, "I 5p": 8, "the rest": 13}}, "ground_state": {"method": "r²SCAN+rVV10", "program": "our DFT code", "energy_above_hull_meV_per_atom": 24, "magnetic_order": "none"}, "notes_on_the_results": {"notes": ["Part of Bi 6p lies far down, among the s bands, which pull its lower mark down to −13.3 eV, and can pull its centre too, which comes out at −4.22 eV, so neither is given as a value."]}, "run_times": {"this_property": ["Our DFT code, r²SCAN+rVV10 single point with density of states (8 atoms, 100 k-points, 900-point k-mesh for the density of states): 15 s on 16 vCPUs (AMD EPYC)."]}}